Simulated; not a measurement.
{"formula": "KEu2Si4O10F", "space_group": "P2_1/c", "property": "Bader charges", "method": {"name": "r²SCAN, with Bader's analysis of the density", "program": "our DFT code", "known_error": "In our tests on over 100 crystals, our DFT code's and VASP's mean charges of an element differed by 0.01 e in the median, and by about 0.3 e at most, in perchlorates, where our DFT code's match a calculation with all the electrons."}, "notes": ["Sites are numbered by element in the order of the structure's list, and are given only where an element's atoms differ by 0.05 e or more.", "A Bader charge is not an oxidation state: in a salt it's usually smaller, and in an alloy it also counts how the atoms share the space.", "Our own script averages the atoms' charges, and gives any maximum of the density on a bond between two like atoms of a non-metal or metalloid to those atoms.", "The remaining notes are on the crystal's structure and ground state.", "r²SCAN can make the volume of a compound of divalent Eu 5% too small.", "r²SCAN puts europium's filled 4f states too high, so the real gap may be much wider than r²SCAN's.", "r²SCAN can choose the wrong magnetic order, or give one to a crystal that really has none."], "caution": "The crystal's structure or ground state is in some doubt; see the notes after the results.", "values": {"mean_charges_e": {"K": 0.89, "Eu": 1.66, "Si": 3.33, "O": -1.67, "F": -0.84}, "charges_of_unlike_sites_e": {"O1": -1.7, "O2": -1.7, "O3": -1.7, "O4": -1.69, "O5": -1.7, "O6": -1.62, "O7": -1.62, "O8": -1.71, "O9": -1.61, "O10": -1.63}, "mean_basin_volumes_Å3": {"K": 20.6, "Eu": 19.4, "Si": 2.8, "O": 17.3, "F": 15.2}}, "structure": {"cell": {"a": 11.474, "b": 8.412, "c": 12.881, "beta": 123.36}, "sites": [["K", "4e", 0.1044, 0.2183, 0.073], ["Eu", "4e", 0.4186, 0.221, 0.9601], ["Eu", "4e", 0.4332, 0.0202, 0.7208], ["Si", "4e", 0.1238, 0.5343, 0.2427], ["Si", "4e", 0.1926, 0.5229, 0.9172], ["Si", "4e", 0.2474, 0.6556, 0.7319], ["Si", "4e", 0.2557, 0.6221, 0.5046], ["O", "4e", 0.027, 0.5432, 0.8615], ["O", "4e", 0.1247, 0.5621, 0.3695], ["O", "4e", 0.1258, 0.7098, 0.1888], ["O", "4e", 0.2056, 0.5779, 0.5983], ["O", "4e", 0.2157, 0.5163, 0.8024], ["O", "4e", 0.2474, 0.0744, 0.7643], ["O", "4e", 0.2641, 0.127, 0.5046], ["O", "4e", 0.2679, 0.6835, 1.0012], ["O", "4e", 0.4001, 0.5414, 0.5454], ["O", "4e", 0.403, 0.7198, 0.8102], ["F", "4e", 0.4277, 0.1878, 0.2866]], "relaxed_in": "r²SCAN", "starting_structure": "a measured one from the Crystallography Open Database"}, "ground_state": {"method": "r²SCAN", "program": "our DFT code", "energy_above_hull_meV_per_atom": 0, "magnetic_order": "ferromagnetic", "kind_of_order_is_decided_in_this_method": false}, "notes_on_the_results": {"notes": ["The remaining notes are on the crystal's structure and ground state.", "Going by its formulas, the lowest mixture of competing phases holds more trivalent Eu than the crystal does. r²SCAN binds that ion too weakly, and so puts the crystal too low against that mixture.", "The magnetic order is undecided, since the lowest states are too close to rank with confidence."]}, "run_times": {"this_property": ["Our DFT code, r²SCAN single point with Bader charges (72 atoms, 48 k-points, spin-polarised): 4.2 min on 16 vCPUs (AMD EPYC)."]}}